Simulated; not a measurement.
{"formula": "TlCeVCl6", "space_group": "P-31c", "property": "band gap", "method": {"name": "HSE06, without phonons or spin–orbit coupling", "program": "dft", "known_error": "In our tests on 44 magnetic insulators of 3d metals, HSE06 missed the measured gap, mostly an edge of absorption, by 0.7 eV on average, and was usually too wide."}, "notes": ["Whether the gap is direct is judged in the zone of the magnetic cell, which is twice as large as the crystal's primitive cell and folds its bands.", "Spin–orbit coupling, which is left out, may narrow this gap.", "In our tests on 202 insulators with thallium, it took 0.15 eV off the gap in the median, and up to 1.0.", "Excitations within a partly filled d shell can absorb light far below this gap.", "HSE06 with spin–orbit coupling isn't set up here for magnets.", "The remaining notes are on the crystal's structure and ground state.", "r²SCAN leaves the 4f electron of trivalent Ce at the Fermi level, which can make an insulator a metal. A partly filled 4f shell has several states in r²SCAN, and a calculation can end in one that is up to 0.1 eV per atom above the lowest.", "r²SCAN+U+rVV10 can choose the wrong magnetic order, or give one to a crystal that really has none."], "values": {"band_gap_eV": 3.75, "gap_type": "indirect, but nearly direct", "least_direct_gap_eV": 3.77, "band_gap_with_spin_orbit_eV": null, "sizes_of_the_largest_moments_within_atomic_spheres_μB": {"V": 2.5, "Ce": 0.99}}, "structure": {"cell": {"a": 6.85, "c": 13.407}, "sites": [["Tl", "2b", 0, 0, 0], ["Ce", "2c", "1/3", "2/3", 0.25], ["V", "2d", "2/3", "1/3", 0.25], ["Cl", "12i", 0.0292, 0.3826, 0.6393]], "relaxed_in": "r²SCAN+U+rVV10 (U = 1 eV on V)", "starting_structure": "a calculated one from the Alexandria database"}, "ground_state": {"method": "r²SCAN+U+rVV10", "program": "dft", "energy_above_hull_meV_per_atom": 75, "band_gap_eV": 1.21, "magnetic_order": "antiferromagnetic"}, "run_times": {"this_property": ["HSE06 single point with band energies (36 atoms, 9 k-points, bands at 3 k-points, spin-polarised): 31 min on 32 vCPUs (Intel Xeon)."]}}